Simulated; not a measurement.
{"formula": "Mn2CoSi", "space_group": "Pmmm", "property": "relaxed structure and formation energy", "method": {"name": "r²SCAN", "program": "dft", "known_error": "On magnetic metals in our tests, it missed measured formation enthalpies by 0.08 eV per atom and volumes by 2% on average. Its competing phases and elements may have used any of our builds. Put on one zero, their energies agreed within 0.13 meV per atom in nine of ten, but about one magnetic run in fifty ended in another state."}, "notes": ["A learned potential took the relaxation's first steps, and DFT finished it. No distortion of lower symmetry was looked for, except any that an order of spins or orbitals brings, so the crystal may be unstable against one.", "The hull is built from a list of measured and predicted phases of these elements, in the same method. Most of those were relaxed by a learned potential and then loosely by DFT, which in a few left the potential's cell as it was.", "In our tests the cohesive energies of 22 transition metals missed by 0.4 eV per atom on average, and a compound carries its elements' errors in proportion.", "The states at the Fermi level are averaged over about 0.1 eV.", "A label such as Mn1 counts that element's sites, in the structure's order.", "The formation energy is relative to antiferromagnetic δ-Mn (lower in r²SCAN than its usual form), ferromagnetic fcc Co (lower in r²SCAN than its usual form) and diamond Si.", "r²SCAN puts the magnetic metals Cr, Fe and Co too low in energy beside many of their compounds, so one that has been made can seem unstable, most of all where that element is among its competing phases. In our tests, the formation energies of CoSb, Co₂P, Zr₂Co, HfCo₂, FeGe, FeSi and Cr₃Si lay about 0.1 to 0.2 eV per atom above measured ones, but those of Pt's alloys with Cr or Fe (CrPt₃, FePt, FePt₃ and Fe₃Pt) lay about as far below.", "r²SCAN can give a metal moments that are too large, or that the real one lacks, and can choose the wrong order.", "r²SCAN's large moments on Mn made several metals' volumes over 5% too large in our tests."], "structure": {"cell": {"a": 3.208, "b": 3.789, "c": 3.892}, "sites": [["Mn", "1a", 0, 0, 0], ["Mn", "1d", 0.5, 0, 0.5], ["Co", "1f", 0.5, 0.5, 0], ["Si", "1g", 0, 0.5, 0.5]], "relaxed_in": "r²SCAN", "before_relaxation": {"source": "a calculated one from the Alexandria database", "space_group": "Pmmm", "cell": {"a": 2.888, "b": 3.912, "c": 3.946}, "sites": [["Mn", "1a", 0, 0, 0], ["Mn", "1d", 0.5, 0, 0.5], ["Co", "1f", 0.5, 0.5, 0], ["Si", "1g", 0, 0.5, 0.5]]}}, "values": {"formation_energy_eV_per_atom": -0.272, "energy_above_hull_meV_per_atom": 114, "cohesive_energy_eV_per_atom": 4.24, "band_gap_eV": 0.0, "states_at_fermi_level_per_eV_per_atom": 0.4, "unenhanced_sommerfeld_coefficient_mJ_per_K2_per_mol_of_atoms": 0.93, "density_g_per_cm3": 6.91, "volume_Å3_per_atom": 11.83, "magnetic_order": "ferrimagnetic", "kind_of_order_is_decided_in_this_method": true, "net_moment_μB_per_formula_unit": 2.15, "dimensions_of_bonding": 3, "is_polar": false, "nearest_neighbours_Å": {"Mn–Co": 2.48, "Mn–Si": 2.48}, "neighbours": {"Mn1": "4 Co at 2.48 Å, 4 Mn at 2.52 Å and 4 Si at 2.72 Å [cuboctahedron]", "Mn2": "4 Si at 2.48 Å, 4 Mn at 2.52 Å and 4 Co at 2.72 Å [cuboctahedron]", "Co": "8 Mn (4 at 2.48 and 4 at 2.72 Å) and 4 Si at 2.52 Å [cuboctahedron]", "Si": "8 Mn (4 at 2.48 and 4 at 2.72 Å) and 4 Co at 2.52 Å [cuboctahedron]"}, "shortest_distances_of_other_pairs_Å": {"Co–Co": 3.21, "Si–Si": 3.21}, "lowest_mixture_of_other_formulas": [{"formula": "Mn3Si", "space_group": "I4/mmm", "share_of_atoms": 0.5, "formation_energy_eV_per_atom": -0.283, "structure_is_from": "our own calculations"}, {"formula": "Co2MnSi", "space_group": "Fm-3m", "share_of_atoms": 0.5, "formation_energy_eV_per_atom": -0.49, "structure_is_from": "the Materials Project"}], "energy_above_that_mixture_meV_per_atom": 114}, "notes_on_the_results": {"notes": ["Another structure of this formula, one from the Materials Project in space group F-43m, lies 43 meV per atom below the crystal. That structure has a formation energy of −0.316 eV per atom and 11.2 Å³ per atom, and is listed with 4 atoms in its primitive cell. On its own mesh of k-points, that structure's gap is zero in r²SCAN."]}, "run_times": {"relaxation_and_ground_state": ["The learned potential PET-OMat, first guess at the structure, which DFT may not use (4 atoms): 8 s on 4 vCPUs (Intel Xeon).", "r²SCAN single point, 3 runs (4 atoms, spin-polarised): from 59 s (200 k-points) to 2.5 min (980 k-points, light settings) on 4 vCPUs (AMD EPYC), summing to 5.9 min.", "r²SCAN relaxation, 8 runs (spin-polarised): from 9 s (4 atoms, 784 k-points, 5 steps) to 25 s (4 atoms, 4,608 k-points, 5 steps) on 16 vCPUs (AMD EPYC), summing to 2.0 min.", "r²SCAN single point, 31 runs (spin-polarised, light settings): from 9 s (4 atoms, 882 k-points) to 32 s (8 atoms, 420 k-points) on 4 vCPUs (AMD EPYC), summing to 8.3 min.", "r²SCAN single point, 4 runs (8 atoms, spin-polarised, light settings): from 12 s (450 k-points) to 15 s (8×8×8 k-mesh) on 16 vCPUs (AMD EPYC), summing to 53 s.", "r²SCAN single point with band energies (4 atoms, 4,320 k-points, bands at 702 k-points, spin-polarised): 16 s on 16 vCPUs (AMD EPYC).", "Together these used 1.8 vCPU-hours."]}}